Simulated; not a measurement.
{"formula": "Ba4Nd4Zn3PtO15", "space_group": "P6_3mc", "property": "band gap", "method": {"name": "HSE06, without phonons or spin–orbit coupling, but for the values that name the coupling", "program": "our DFT code", "known_error": "We have no test on such crystals, and in our tests on nine compounds of Pd, Pt or Ir without moments, none an oxide, fluoride or chloride, HSE06 missed the measured gap by 0.3 eV on average, either way."}, "notes": ["If this gap lies between the filled and the empty d levels of Pt, excitations within that shell can absorb light far below it.", "HSE06's band edges were sought on its k-mesh, at points where the ground state's bands lie at or near their edges, and where its own levels pointed to a narrower gap. So a place that symmetry doesn't fix is usually taken from those bands, and is only rough.", "Real 4f levels can lie within the gap, and absorb light below it.", "Coordinates of k are in the reciprocal axes of the conventional cell.", "The remaining notes are on the crystal's structure and ground state.", "Nd is calculated as trivalent, with its 4f electrons held in the core, so their moment and levels are left out. Its PAW file is pslibrary's, regenerated with an added f projector that was set by agreement with VASP.", "The ground state's values with spin–orbit coupling are our DFT code's without it, plus the changes that VASP finds in r²SCAN, since our DFT code can't add it with our PAW files that hold 4f electrons in the core."], "caution": "The crystal's structure or ground state is in some doubt; see the notes after the results.", "structure": {"cell": {"a": 11.748, "c": 6.8}, "sites": [["Ba", "2b", "1/3", "2/3", 0], ["Ba", "6c", 0.1726, 0.8274, 0.3161], ["Nd", "2a", 0, 0, 0.4928], ["Nd", "6c", 0.4767, 0.5233, 0.6621], ["Zn", "6c", 0.1716, 0.8284, 0.8325], ["Pt", "2b", "1/3", "2/3", 0.4761], ["O", "6c", 0.0844, 0.9156, 0.7248], ["O", "6c", 0.251, 0.749, 0.6477], ["O", "6c", 0.4161, 0.5839, 0.3161], ["O", "12d", 0.0577, 0.3943, 0.9601]], "relaxed_in": "r²SCAN", "starting_structure": "a measured one from the Crystallography Open Database"}, "values": {"band_gap_eV": 4.26, "gap_type": "indirect, but nearly direct", "valence_top_at": "near k = (0.5, 0, 0.42)", "conduction_bottom_at": "K", "least_direct_gap_eV": 4.28, "least_direct_gap_at": "K", "band_gap_with_spin_orbit_eV": 4.09, "least_direct_gap_with_spin_orbit_eV": 4.14}, "ground_state": {"method": "r²SCAN", "program": "our DFT code", "energy_above_hull_meV_per_atom": 0, "band_gap_eV": 2.99, "band_gap_with_spin_orbit_eV": 2.82, "magnetic_order_without_4f_moments": "none"}, "notes_on_the_results": {"notes": ["The gap with spin–orbit coupling is HSE06's, less the 0.17 eV that the coupling takes from the gap in VASP's r²SCAN on this structure. That is only an estimate, and may be too wide, since VASP's band edges weren't searched for. The least direct gap with it is estimated in the same way. The coupling can't be added in our DFT code, since our PAW files with 4f electrons in the core are only scalar-relativistic.", "The remaining notes are on the crystal's structure and ground state.", "The ground state's band edges weren't searched for again with spin–orbit coupling, so its gap with that may be too wide."]}, "run_times": {"this_property": ["Our DFT code, HSE06 single point with band energies (54 atoms, 16 k-points, bands at 3 k-points): 10 min on 32 vCPUs (AMD EPYC)."]}}